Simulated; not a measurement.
{"material": "amorphous In₁₈Te₇₀Se₁₂", "family": "selector and phase-change alloys", "design": {"base": "Te", "second": "In", "second_percent": 18, "third": "Se", "third_percent": 12, "fourth": null, "fourth_percent": 0}, "nominal_atomic_percent": {"In": 18.0, "Se": 12.0, "Te": 70.0}, "method": "One cell of this glass, which learned potentials quenched from the melt and DFT then relaxed. One cell's values scatter about the glass's. The melts were cooled under a load, which was chosen to bring six trial glasses near their measured densities. So fast a quench leaves more disorder than a real glass has, and the composition may really crystallise or unmix. VASP then calculated the cells in r²SCAN+rVV10 at one k-point, without spin. A cell counts as relaxed if no force is over 0.15 eV/Å. A learned potential proposes how the ions follow a strain or a field, and directions in which it slides are pinned. That can leave one cell's modulus a fifth too high. The moduli are Voigt's averages, an upper bound. Neighbours are counted within 0.4 Å of the sum of their covalent radii but not across four-membered rings, and their means are over the atoms. The mean bond length averages each kind of bond's median. The formation energy is from the elements' crystals and molecules, whose runs had their own cutoff and k-meshes, with no correction. The electrons' responses are plain r²SCAN's. The spectrum is of independent electrons on a finer mesh, with the empty bands raised by HSE06's shift. Tauc's line is fitted where α is 100,000 to 400,000 per cm. The index is at 1550 nm, from that spectrum alone. The index leaves out the defects' absorption, below the Tauc gap or under 0.25 eV in r²SCAN. A nearly gapless cell's index can be a fifth from the others'.", "check_against_measurements": {"summary": "Against measurements on chalcogenide films and glasses, this method's mean error, and its root-mean-square error in a change, were: density 3% low and 4% (32 cases, and 1 with no value); Young's modulus 14% low and 20% (32 cases); index 7% high and 11% (18 cases); dielectric constant κ 4% high and 24% (8 cases, and 2 with no value); Tauc gap 22% low and 29% (27 cases). Over amorphous materials of all sorts, they were 1% high and 2% for 50 bond lengths, and 1% high and 13% for 53 coordination numbers. Between like materials the Tauc gap did no better than predicting no change. There were too few cases to judge dielectric constant κ. No formation energy or thermal conductivity was compared.", "properties": {"density": {"bar": "met", "least_change_taken_as_resolved": "10%"}, "Young's modulus": {"bar": "missed, with an error in a change of 20%, against a bar of 13% and 44% for predicting no change", "least_change_taken_as_resolved": "22%"}, "refractive index": {"bar": "missed, with an error in a change of 11%, against a bar of 3.5% and 22% for predicting no change", "least_change_taken_as_resolved": "13%"}, "mean bond length": {"bar": "missed, with an error in a change of 2.7% among films, against a bar of 2% and 22% for predicting no change", "least_change_taken_as_resolved": "4%"}, "mean coordination number": {"bar": "missed, with an error in a change of 13% (15% among films), against a bar of 10% and 69% for predicting no change", "least_change_taken_as_resolved": "17%"}}, "failed": {"Tauc gap, between like materials": "an error in a change of 29%, against a bar of 9% and 24% for predicting no change"}}, "atoms_in_the_cell": {"In": 18, "Se": 12, "Te": 70}, "density_g_per_cm3": 5.72, "youngs_modulus_gpa": 19.335, "mean_coordination": 2.98, "mean_bond_length_angstrom": 2.837, "formation_energy_ev_per_atom": -0.122, "bulk_modulus_gpa": 17.883, "shear_modulus_gpa": 7.325, "failures": [], "structure_from_the_learned_potential": {"cubic_cell_side_angstrom": 14.872, "positions_angstrom": {"In": [[1.274, 4.317, 14.863], [4.139, 5.832, 11.995], [10.633, 0.541, 7.263], [11.65, 5.289, 0.234], [0.108, 7.617, 13.207], [8.222, 4.913, 2.762], [8.36, 4.263, 13.833], [4.907, 6.197, 0.976], [12.747, 0.465, 3.623], [4.217, 10.138, 4.28], [8.724, 0.895, 3.829], [1.635, 10.142, 7.132], [5.468, 1.669, 1.438], [13.427, 12.685, 7.54], [14.83, 10.437, 10.754], [8.844, 14.043, 14.579], [14.458, 11.372, 3.946], [12.159, 9.332, 0.587]], "Se": [[0.805, 12.107, 8.927], [6.879, 2.692, 3.462], [0.983, 8.277, 9.088], [10.953, 1.845, 4.889], [1.386, 5.457, 12.509], [13.932, 10.237, 6.284], [9.775, 3.518, 1.1], [9.64, 14.047, 2.183], [2.614, 12.017, 5.25], [4.576, 7.662, 13.777], [5.861, 3.939, 0.032], [11.12, 13.042, 6.006]], "Te": [[14.582, 1.936, 7.113], [9.657, 1.855, 10.664], [6.503, 7.097, 2.98], [13.595, 3.025, 14.72], [4.442, 10.637, 8.304], [12.921, 7.677, 5.122], [2.444, 8.139, 5.122], [11.684, 11.02, 9.253], [14.658, 13.945, 5.156], [2.675, 13.813, 13.111], [5.209, 14.544, 9.797], [7.532, 14.222, 5.843], [2.008, 9.718, 12.69], [12.152, 7.333, 7.846], [8.181, 11.283, 4.087], [10.799, 5.333, 12.38], [0.619, 13.322, 1.325], [13.008, 0.449, 8.915], [2.084, 5.516, 7.702], [3.249, 8.336, 10.334], [10.821, 0.538, 13.216], [0.302, 14.592, 12.002], [6.554, 11.438, 12.595], [9.536, 11.678, 7.588], [9.255, 7.5, 7.941], [9.138, 2.998, 8.046], [8.928, 14.102, 9.316], [1.153, 9.401, 2.707], [8.801, 11.155, 14.47], [1.923, 2.577, 10.775], [6.487, 10.057, 5.931], [6.583, 12.412, 1.933], [6.762, 1.731, 7.174], [2.671, 1.88, 0.197], [9.94, 7.43, 1.349], [14.082, 2.891, 2.738], [12.978, 8.32, 11.379], [4.221, 3.796, 7.819], [12.722, 13.884, 1.225], [0.123, 10.642, 0.124], [10.505, 9.182, 4.459], [13.534, 12.386, 12.621], [2.737, 0.644, 8.927], [11.775, 11.101, 2.801], [3.907, 12.344, 11.05], [4.186, 14.653, 3.281], [6.579, 5.609, 10.383], [4.085, 2.943, 12.492], [13.829, 7.043, 0.866], [4.449, 10.701, 1.577], [3.315, 3.825, 3.948], [11.115, 13.255, 11.17], [6.105, 7.339, 8.202], [12.81, 3.356, 11.695], [0.976, 4.416, 5.351], [4.114, 13.116, 7.063], [11.94, 5.151, 4.231], [6.098, 14.57, 14.36], [6.527, 8.817, 11.563], [5.644, 5.545, 6.103], [3.848, 1.395, 5.579], [2.287, 5.971, 1.997], [8.786, 9.485, 9.925], [8.54, 7.128, 13.849], [9.407, 5.345, 5.297], [11.039, 10.001, 13.003], [14.29, 4.892, 9.934], [7.272, 2.521, 11.86], [13.052, 4.357, 7.501], [1.512, 0.998, 2.674]]}}, "structure_relaxed_by_dft": {"cubic_cell_side_angstrom": 15.136, "positions_angstrom": {"In": [[1.371, 4.366, 15.121], [4.078, 5.899, 12.149], [10.622, 0.503, 7.348], [11.914, 5.409, 0.261], [0.122, 7.725, 13.433], [8.432, 4.97, 2.823], [8.566, 4.397, 14.167], [5.117, 6.29, 0.875], [12.967, 0.403, 3.729], [4.261, 10.293, 4.497], [8.903, 0.896, 3.808], [1.604, 10.412, 7.298], [5.593, 1.722, 1.286], [13.609, 12.944, 7.701], [15.09, 10.671, 10.957], [8.985, 14.459, 14.826], [14.758, 11.622, 4.064], [12.468, 9.503, 0.619]], "Se": [[0.773, 12.387, 9.104], [7.064, 2.701, 3.326], [1.039, 8.491, 9.299], [11.143, 1.806, 4.944], [1.348, 5.528, 12.726], [14.156, 10.496, 6.407], [10.001, 3.603, 1.129], [9.781, 14.245, 2.175], [2.667, 12.284, 5.341], [4.687, 7.757, 13.911], [5.967, 4.011, 14.987], [11.236, 13.239, 6.211]], "Te": [[14.688, 1.949, 7.277], [9.728, 1.949, 10.729], [6.649, 7.12, 2.982], [13.872, 3.131, 15.017], [4.445, 10.914, 8.452], [13.117, 7.839, 5.315], [2.394, 8.358, 5.289], [11.889, 11.36, 9.504], [14.879, 14.222, 5.319], [2.599, 13.924, 13.347], [5.092, 14.878, 10.015], [7.727, 14.616, 5.955], [1.963, 9.884, 12.99], [12.322, 7.449, 7.981], [8.378, 11.358, 4.286], [10.998, 5.483, 12.666], [0.562, 13.544, 1.344], [13.082, 0.454, 9.048], [2.027, 5.542, 7.668], [3.239, 8.544, 10.591], [10.977, 0.647, 13.441], [0.251, 14.786, 12.207], [6.95, 11.459, 12.826], [9.67, 11.918, 7.86], [9.397, 7.636, 8.116], [9.239, 3.033, 8.101], [9.028, 14.402, 9.593], [1.213, 9.632, 2.819], [9.074, 11.508, 14.676], [1.831, 2.557, 10.869], [6.445, 10.337, 6.291], [6.935, 12.367, 2.129], [6.779, 1.89, 6.959], [2.72, 1.889, 0.058], [10.247, 7.517, 1.452], [14.396, 2.778, 2.721], [13.242, 8.5, 11.592], [4.224, 3.988, 8.019], [12.914, 14.125, 1.3], [0.121, 10.823, 0.201], [10.726, 9.394, 4.536], [13.711, 12.578, 12.816], [2.697, 0.61, 8.978], [12.03, 11.295, 2.861], [4.005, 12.641, 11.313], [4.387, 14.947, 3.213], [6.571, 5.705, 10.545], [4.023, 2.938, 12.534], [14.163, 7.212, 0.847], [4.743, 10.729, 1.767], [3.417, 3.892, 3.892], [11.317, 13.598, 11.448], [6.241, 7.475, 8.364], [12.989, 3.532, 11.948], [1.069, 4.367, 5.275], [4.127, 13.41, 7.146], [12.208, 5.312, 4.324], [6.225, 14.762, 14.62], [6.781, 8.778, 11.863], [5.764, 5.586, 6.336], [4.008, 1.342, 5.502], [2.482, 6.042, 1.969], [8.995, 9.573, 10.149], [8.741, 7.306, 14.256], [9.659, 5.363, 5.346], [11.369, 10.037, 13.222], [14.443, 5.049, 10.113], [7.493, 2.647, 12.178], [13.272, 4.388, 7.689], [1.61, 0.978, 2.65]]}}, "run_times": ["melt and quench on a learned NEP in LAMMPS, and an anneal on PET-MAD-S 1.6, 6 runs (100 atoms): 1,115 to 1,170 s each on 4 vCPUs (AMD EPYC).", "r²SCAN+rVV10 relaxation in VASP, 6 runs (100 atoms): 916 to 5,239 s each on 16 vCPUs (AMD EPYC, Intel Xeon).", "r²SCAN response to a field in VASP, with no result, 2 runs: 4,552 to 5,675 s each on 16 vCPUs (Intel Xeon).", "r²SCAN+rVV10 elastic constants in VASP, 5 runs (100 atoms): 1,261 to 1,935 s each on 16 vCPUs (AMD EPYC, Intel Xeon).", "HSE06 levels in VASP, 4 runs (100 atoms): 168 to 219 s each on 16 vCPUs (AMD EPYC, Intel Xeon).", "r²SCAN optical spectrum in VASP, 4 runs (100 atoms): 487 to 992 s each on 16 vCPUs (AMD EPYC, Intel Xeon).", "r²SCAN response to a field in VASP, 2 runs (100 atoms): 2,151 to 5,204 s each on 16 vCPUs (AMD EPYC).", "r²SCAN+rVV10 force constants in VASP (100 atoms): 865 s on 16 vCPUs (AMD EPYC).", "r²SCAN+rVV10 elastic constants in VASP, with no result: 1,544 s on 16 vCPUs (AMD EPYC)."]}